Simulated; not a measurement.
{"what": "The least recoil energy that knocks O off a surface, as in sputtering and in the ion step of plasma atomic layer etching", "surface": "bare monoclinic ZrO₂(-111)", "kick": "It's given to the O atom, along the outward normal.", "series": "Other records change the material, its ending, the modifier, its coverage, the kicked atoms or the angle.", "method": "Born–Oppenheimer molecular dynamics in plane-wave PAW DFT, with r²SCAN in VASP, a cutoff of 400 eV and no dipole correction. It has Γ alone, Gaussian smearing of 0.08 eV, whose free energy it follows, and the PAW files O and Zr_sv.", "search": "The kicked atoms are given one common velocity, and the rest start still, at 0 K. Velocity Verlet moves them on VASP's forces, with no thermostat and a time step that keeps each move under about 0.1 Å. As bonds stretch, the electrons are solved again from spin-polarised starts, and a lower state is taken. A trial near the threshold then goes back to about where that state became the lower. The energy that it still gains is added to the outward motion of the kicked atoms and their ligands. A trial ends once the leading atom has turned back, or has come clear, with whatever it carries, by 2.5 Å more than the covalent radii's sum and at least 4 Å, or by 0.8 Å less once it's over the whole slab and pulled by under 0.2 eV/Å. One that does neither in 1.6 ps or 700 steps, or that nears the slab's next image, counts as not leaving. One that is clear counts as leaving if it has energy to spare. That is its kinetic energy along the normal, less the binding that remains and the numerical drift of the total energy, of which a hot molecule, or one with atoms that weren't kicked, is charged only its rise's share. The binding comes from the slab and the fragment calculated apart, each neutral and as it stands. Kicks are tried until one that takes it off and one that doesn't lie within 6%. That assumes that a stronger kick never does less, which can fail where the atom runs into others or can take them with it. Where that seemed likely, a weaker kick was tried too.", "limits": "This is one site and one direction, and counts only the first flight. What leaves is taken to be neutral, and the electrons stay in their lowest state that was found. Their total spin is free to change, which a real flight may be too quick for, and would then cost more. There are no vibrations, which would spread the threshold, and no spin–orbit coupling, which would lower it for a heavy open-shell atom. It isn't the ion energy at which sputtering begins, since an ion passes on only part of its energy, and that has to be turned outwards.", "check_against_measurements": "Three thresholds in r²SCAN were checked against electron-beam damage. A threshold's largest part is the energy to free an atom, which was checked by 24 elements' cohesive energies, without zero-point or spin–orbit terms. In r²SCAN those are a mean of 0.36 eV (6%) off, and the differences between elements 0.51 eV (25%), of which 94% have the right sign. The three thresholds meet the marks that were set beforehand, and those differences miss theirs, of 20%. Neither check has a surface of this sort, so it's unchecked.", "slab": "Zr₃₆O₇₂, over 133 Å². The slab was cut from the bulk crystal, with 3 trilayers, of which the lowest is held. Its back is bare and relaxed. Its lattice is r²SCAN+rVV10's, from our DFT code. Its free atoms were relaxed in r²SCAN in VASP, to a largest force of 0.04 eV/Å.", "threshold_in_r²SCAN": {"eV": 10.3, "between_eV": [10.05, 10.6], "found": "where the spare energy vanishes, by interpolation", "the_O_leaves_just_above_it_as": "O", "ratio_to_the_frozen_removal_energy": 1.09}, "the_kicked_atoms": {"about": "In r²SCAN, before the kick. Bonds are judged by distance, up to 1.25 times the covalent radii's sum, but none is counted between a compound's cations, and only one for an H on a non-metal. Bader's charges scatter by about 0.1 e between like atoms.", "kicked_mass_Da": 16.0, "depth_of_the_O_under_the_highest_atom_Å": 0.0, "bonds_to_the_rest_Å": {"O–Zr": [1.98, 1.98]}, "Bader_charges_e": {"the_kicked_O": -1.2, "mean_of_the_atoms_that_hold_it": {"Zr": 2.62}}, "the_slab's_gap_on_these_k_points_eV": 4.16}, "frozen_removal_energy": {"about": "The energy to take the kicked atoms far away with every atom frozen, theirs and the slab's, as single points on the r²SCAN structure. The slab and the free atoms are each neutral, and each the lowest that a few starting spins led to. The other methods start from r²SCAN's electronic states, and only rVV10 has long-range dispersion. Nothing relaxes, so it's more than a desorption energy.", "eV": {"r²SCAN": 9.42, "r²SCAN+rVV10": 9.51, "PBEsol": 9.85, "RPBE": 8.94, "HSE06": 9.18}, "the_methods": "agree that it costs energy", "spread_eV": 0.91, "spread_%_of_r²SCAN's": 9.6, "moments_in_r²SCAN_μB": {"free O": 2, "the slab that is left": 0.0}}, "trials_in_r²SCAN": [{"kick_eV": 10.05, "outcome": "O comes clear, but would fall back", "after_fs": 100, "steps_calculated": 58, "highest_rise_Å": 4.31, "kinetic_energy_along_the_normal_eV": 0.33, "binding_that_remains_eV": 0.52, "spare_eV": -0.27, "gained_by_changes_of_spin_state_eV": 0.04, "drift_of_the_total_energy_%_of_the_kick": 0.8}, {"kick_eV": 10.6, "outcome": "O leaves", "after_fs": 76, "steps_calculated": 55, "highest_rise_Å": 4.26, "kinetic_energy_along_the_normal_eV": 1.04, "binding_that_remains_eV": 0.58, "spare_eV": 0.38, "gained_by_changes_of_spin_state_eV": 0.03, "drift_of_the_total_energy_%_of_the_kick": 0.7}, {"kick_eV": 13.49, "outcome": "O leaves", "after_fs": 46, "steps_calculated": 45, "highest_rise_Å": 3.99, "kinetic_energy_along_the_normal_eV": 4.26, "binding_that_remains_eV": 0.7, "spare_eV": 3.49, "gained_by_changes_of_spin_state_eV": 0.07, "drift_of_the_total_energy_%_of_the_kick": 0.5}], "the_slowest_flight_that_left": {"about": "In r²SCAN, after the kick of 10.6 eV. The rise, the kinetic energy and the pull are along the normal, for the centre of mass of the kicked atoms with any ligands that hung on them, less any that have broken away. Their moment is that within the PAW spheres, which hold only part of it.", "columns": ["fs", "rise_Å", "kinetic_energy_eV", "the_cell's_potential_energy_eV", "pull_back_eV_per_Å", "moment_μB"], "rows": [[4.9, 0.54, 8.85, 1.76, 5.32, 0.0], [10.56, 1.07, 5.87, 4.65, 5.43, 0.0], [16.35, 1.51, 3.91, 6.43, 3.15, 0.69], [24.68, 2.03, 2.82, 7.44, 1.63, 0.96], [34.19, 2.54, 2.11, 8.07, 1.15, 1.05], [44.9, 3.05, 1.62, 8.5, 0.82, 1.14], [56.7, 3.54, 1.3, 8.75, 0.52, 1.2], [69.41, 4.02, 1.1, 8.91, 0.31, 1.23]], "hardest_pull_eV_per_Å": 5.8, "at_a_rise_of_Å": 0.8, "as_O_comes_clear": {"angle_from_the_normal_deg": 28, "kinetic_energy_of_its_sideways_motion_eV": 0.3, "kinetic_energy_of_the_slab_eV": 0.35, "largest_move_of_an_atom_of_the_slab_Å": 0.25}}, "least_energy_of_a_particle_that_could_give_the_kick": {"about": "By the kinematics of one elastic head-on collision, from the r²SCAN threshold. They hold only for one direct hit from behind the atom, as by an electron that has crossed a thin foil, and aren't thresholds for a plasma's ions.", "an_ion_eV": {"He": 16.0, "Ne": 10.4, "Ar": 12.6, "Kr": 19.1, "Xe": 26.5}, "an_electron_keV": 70.1}, "tests_of_the_method": {"The frozen removal energy in r²SCAN on a shifted 2×2 mesh": {"eV": 9.44, "difference_eV": 0.02, "difference_%": 0.2}}, "structure": {"about": "In Å, with atoms counted from 0.", "cell": [[11.97, 0.0, 0.0], [-4.981, 11.115, 0.0], [0.0, 0.0, 22.8]], "symbols": ["O", "O", "O", "O", "O", "O", "O", "O", "O", "Zr", "Zr", "Zr", "O", "O", "O", "Zr", "Zr", "Zr", "Zr", "Zr", "Zr", "O", "O", "O", "Zr", "Zr", "Zr", "O", "O", "O", "O", "O", "O", "O", "O", "O", "O", "O", "O", "O", "O", "O", "O", "O", "O", "Zr", "Zr", "Zr", "O", "O", "O", "Zr", "Zr", "Zr", "Zr", "Zr", "Zr", "O", "O", "O", "Zr", "Zr", "Zr", "O", "O", "O", "O", "O", "O", "O", "O", "O", "O", "O", "O", "O", "O", "O", "O", "O", "O", "Zr", "Zr", "Zr", "O", "O", "O", "Zr", "Zr", "Zr", "Zr", "Zr", "Zr", "O", "O", "O", "Zr", "Zr", "Zr", "O", "O", "O", "O", "O", "O", "O", "O", "O"], "positions": [[-3.298, 10.642, 2.0], [2.352, 6.937, 2.0], [8.003, 3.232, 2.0], [5.032, 4.147, 2.446], [10.682, 0.442, 2.446], [-0.619, 7.852, 2.446], [4.436, 0.532, 2.537], [5.106, 7.942, 2.537], [-1.214, 4.237, 2.537], [-1.773, 9.757, 2.899], [3.877, 6.052, 2.899], [9.528, 2.347, 2.899], [2.582, 4.364, 2.926], [8.232, 0.659, 2.926], [-3.069, 8.069, 2.926], [3.832, 2.599, 3.155], [4.501, 10.009, 3.155], [-1.819, 6.304, 3.155], [0.657, 3.833, 3.431], [6.307, 0.128, 3.431], [6.976, 7.538, 3.431], [1.8, 2.027, 3.142], [2.47, 9.437, 3.142], [8.12, 5.732, 3.142], [0.589, 0.353, 3.428], [1.258, 7.762, 3.428], [6.909, 4.058, 3.428], [5.876, 2.143, 3.948], [6.546, 9.553, 3.948], [0.226, 5.848, 3.948], [0.108, 9.667, 4.149], [5.758, 5.962, 4.149], [-0.562, 2.257, 4.149], [-2.708, 10.508, 4.498], [2.943, 6.803, 4.498], [8.593, 3.098, 4.498], [3.775, 2.959, 5.147], [4.445, 10.37, 5.147], [-1.875, 6.665, 5.147], [1.046, 3.921, 5.519], [6.696, 0.216, 5.519], [7.365, 7.626, 5.519], [0.245, 0.305, 5.739], [0.914, 7.715, 5.738], [6.565, 4.01, 5.739], [5.542, 2.072, 6.056], [6.211, 9.482, 6.056], [-0.109, 5.777, 6.056], [4.25, 0.471, 6.196], [4.919, 7.881, 6.196], [-1.4, 4.176, 6.195], [0.392, 9.703, 6.3], [6.042, 5.998, 6.3], [-0.278, 2.293, 6.3], [-2.683, 11.019, 6.526], [2.968, 7.314, 6.526], [8.618, 3.609, 6.526], [-1.561, 9.134, 6.622], [4.09, 5.429, 6.622], [9.74, 1.724, 6.622], [2.799, 3.829, 6.773], [8.449, 0.124, 6.773], [-2.851, 7.534, 6.773], [1.774, 1.891, 7.09], [2.443, 9.301, 7.09], [8.094, 5.596, 7.09], [1.645, 5.686, 7.312], [7.296, 1.981, 7.312], [-4.005, 9.391, 7.312], [4.569, 2.941, 7.686], [5.238, 10.35, 7.686], [-1.082, 6.645, 7.686], [0.411, 10.213, 8.331], [6.062, 6.508, 8.331], [-0.258, 2.804, 8.331], [-2.399, 11.054, 8.678], [3.251, 7.348, 8.678], [8.902, 3.643, 8.678], [2.466, 3.757, 8.879], [8.116, 0.052, 8.879], [-3.184, 7.462, 8.879], [1.431, 1.842, 9.405], [2.101, 9.252, 9.405], [7.751, 5.547, 9.405], [0.22, 0.168, 9.693], [0.89, 7.577, 9.692], [6.54, 3.873, 9.693], [2.035, 5.772, 9.399], [7.685, 2.067, 9.399], [-3.615, 9.477, 9.399], [4.51, 3.298, 9.677], [5.18, 10.708, 9.677], [-1.14, 7.003, 9.677], [5.76, 1.538, 9.92], [6.43, 8.948, 9.92], [0.11, 5.243, 9.921], [-0.519, 10.962, 9.937], [5.131, 7.257, 9.936], [-1.189, 3.552, 9.937], [-1.751, 9.074, 10.303], [3.9, 5.368, 10.303], [9.55, 1.664, 10.303], [3.308, 1.752, 10.39], [3.977, 9.162, 10.39], [-2.342, 5.457, 10.39], [0.337, 2.665, 10.835], [1.007, 10.075, 10.835], [6.656, 6.37, 10.835]], "held_atoms": [0, 1, 2, 3, 4, 5, 6, 7, 8, 9, 10, 11, 12, 13, 14, 15, 16, 17, 18, 19, 20, 21, 22, 23, 24, 25, 26, 27, 28, 29, 30, 31, 32, 33, 34, 35], "kicked_atoms": [105], "direction_of_the_kick": [0, 0, 1], "moves_of_over_0.2_Å_by_the_end_of_the_trial_at_10.6_eV": {"O 74": [-0.03, -0.09, 0.21], "O 84": [0.1, 0.03, 0.23], "O 95": [0.06, -0.1, 0.19], "Zr 98": [-0.08, 0.01, 0.24], "O 105": [-0.95, 0.48, 4.26]}}, "run_times": ["r²SCAN relaxation in VASP (108 atoms): 851 s on 32 vCPUs (AMD EPYC).", "single point in VASP (r²SCAN), 7 runs (107 to 108 atoms): 252 to 2,536 s each on 32 vCPUs (AMD EPYC, Intel Xeon).", "single points of a free atom or molecule in VASP, in several spin states (r²SCAN) (1 atoms): 37 s on 16 vCPUs (AMD EPYC).", "a leg of a r²SCAN trajectory in VASP, 7 runs (108 atoms): 1,769 to 5,285 s each on 32 vCPUs (AMD EPYC, Intel Xeon).", "single points in VASP (r²SCAN, r²SCAN+rVV10, PBEsol, RPBE), 2 runs (107 to 108 atoms): 329 to 757 s each on 32 vCPUs (AMD EPYC).", "single points of a free atom or molecule in VASP, in several spin states (r²SCAN, r²SCAN+rVV10, PBEsol, RPBE) (1 atoms): 45 s on 16 vCPUs (AMD EPYC).", "r²SCAN single point in VASP, with Bader's charges by critic2 (108 atoms): 126 s on 32 vCPUs (AMD EPYC).", "single points in VASP (r²SCAN, HSE06), 2 runs (107 to 108 atoms): 943 to 2,201 s each on 32 vCPUs (AMD EPYC).", "single points of a free atom or molecule in VASP, in several spin states (r²SCAN, HSE06) (1 atoms): 55 s on 16 vCPUs (AMD EPYC)."]}